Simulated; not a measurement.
{"step": "MoF6* + SiI3* → MoF5* + SiFI3*", "face": "tetragonal MoSi₂(110)", "about": "Part of a network of reactions for the thermal atomic layer deposition of MoSi2 on itself. The slab was cut from the crystal at rev-vdW-DF2's lattice (a = 3.215, c = 7.867 Å), and is 6.8 Å thick, with its lowest 50% of atoms held and Mo and Si outermost. In rev-vdW-DF2 its surface energy is 8% above that of the lowest face that was tried, (112), at chemical potentials midway between those of the film's equilibria with its two neighbouring solids. In rev-vdW-DF2's tests of this slab with Cl, CO and an adatom, a finer k-mesh than the energies' moved an energy of adsorption by up to 0.005 eV (0.2%), a wider cell (where the site was the same) by 0.007 eV (0.3%), and more held layers by 0.04 eV (2.1%), where the percentages are of those energies' mean size. The film is taken to be this form of the crystal, though it may grow in another, or be amorphous.", "method": "Plane-wave PAW DFT in our DFT code. rev-vdW-DF2 made the structures and vibrations, from starts that learned potentials proposed, and r²SCAN+rVV10, optB88-vdW and RPBE are single points on those structures. optB88-vdW is close kin to rev-vdW-DF2, so their agreement shows little, and RPBE has no dispersion, so it binds large fragments too weakly. A star marks what is adsorbed. Each fragment is alone in its cell on a clean face, where a film that grows is crowded and rough. Energies are electronic, with no zero-point energy unless they say so. The slab is Mo36Si72, with its lowest 54 atoms held, in a cell of 1.61 nm² by 25 Å, with a dipole correction. Its k-mesh is 2×2 shifted for structures and 3×3 shifted for energies, which are extrapolated from a Gaussian smearing of 0.2 eV. Each energy had a search for lower electronic states. rev-vdW-DF2's also tested for a magnet, and the other methods have spin only where it found one. Wavenumbers are with the slab held still, so by the reduced mass the stretch of a bond to one of its atoms is too low, by up to about half where that atom is much the lighter. Reactants and products are each at their lowest found, and apart, from runs that aren't among those timed here. For a metal complex that any cycle doses, a whole silane, H2, O2, O3 and N2O, that is only among the forms in which it lands from the gas. Atoms count as bonded within 1.22 times the sum of their covalent radii plus 0.1 Å, and hollows of different stacking aren't told apart.", "search": "The learned potential PET-MAD began 36 scans and 80 guesses with the bonds half made, and refined the lowest, which it also tried at 24 other places. Another learned potential climbed from 32 copies of the lowest tops. DFT tried 2 of the lowest paths, and a lower one may exist. Moves between sites and conformers are taken to be faster than the step. One calculator jumped between all these structures, which is the likely cause of any warning on its trajectory's energy.", "known_errors": ["Against 15 barriers of small molecules on Ru, Rh, Ir and NiAl, derived from measurements (three are those of functionals that match molecular beams, one of them RPBE), the mean absolute error was 0.41 eV (46% of the mean size) in rev-vdW-DF2, 0.50 (55%) in r²SCAN+rVV10, 0.35 (39%) in optB88-vdW and 0.16 (18%) in RPBE. On average rev-vdW-DF2 put the 7 from the gas 0.56 eV (77%) too low, the 5 splittings on the surface 0.29 eV (31%) too low and the 3 recombinations 0.28 eV (22%) too high. In rev-vdW-DF2, 29 differences between them of over 0.2 eV (0.87 on average) were 58% off, and 86% had the right sign. So rev-vdW-DF2 missed our pass mark (0.2 eV and 25%, with differences under 50% off and 85% right in sign). RPBE met it. Trends between faces are barely tested. No measured case had a halogen, a precursor or a large ligand, or was on Mo or a silicide.", "In all 26 whole reactions that were checked against tabulated enthalpies (of metal halides, carbonyls and RuO₄), all four methods put the way from the gaseous precursor to the film too far uphill, by a mean 1.6 to 1.9 eV a molecule (47% to 57% of the mean size). Their spread doesn't show this error, and how it's shared among the steps is unknown.", "A random 162 steps were searched again on PET-MAD alone, about three times as hard and from another seed. In rev-vdW-DF2 its top was over 0.1 eV lower (about 14% of a typical barrier) in 24, and that much higher in 11. Only 10 of the lower ones were converged saddles that lead to the products, and those were at most 0.5 eV lower.", "As a test of the program alone, VASP made r²SCAN+rVV10 single points on the same structures for 1099 steps of smaller fragments without spin. Its barriers differed from our DFT code's by a mean 0.004 eV (0.6% of their mean size), and by at most 0.03."], "outcome": "On the lowest proposed path DFT couldn't converge this step's saddle, so the barrier is only an estimate, which may be too high or too low. The top is no stationary point: DFT relaxed it with its reacting coordinates held where PET-MAD's path was highest, and with springs on any other bond within the adsorbate that was about to part. ", "reaction_energy_eV": {"rev-vdW-DF2": -2.09, "r²SCAN+rVV10": -1.88, "optB88-vdW": -1.98, "RPBE": -1.45, "range": "0.64 eV, 35% of their mean size (0.21 eV without RPBE)", "signs": "agree"}, "in_rev-vdW-DF2": {"apart": {"MoF6*": "F to 1 Mo; F to 1 Si (×2)", "SiI3*": "I to 1 Mo (×2); Si to 1 Mo and 1 Si", "MoF5*": "Mo to 2 Mo and 2 Si; F to 1 Mo (×2)", "SiFI3*": "Si to 1 Si; I to 1 Mo (×3)"}, "at_the_top": {"bonds_to_the_slab_Å": {"F2–Mo(s)": [2.26], "F3–Mo(s)": [2.26], "F4–Mo(s)": [2.28], "I8–Mo(s)": [2.87], "Si9–Si(s)": [2.33, 2.74], "Si9–Mo(s)": [2.64], "I10–Mo(s)": [2.85], "I11–Mo(s)": [2.98]}, "own_bonds_Å": {"Mo1–F2": 2.07, "Mo1–F3": 2.08, "Mo1–F4": 2.05, "Mo1–F5": 1.86, "Mo1–F6": 1.86, "Mo1–F7": 1.87, "I8–Si9": 2.65, "Si9–I10": 3.0, "Si9–I11": 2.7}, "bader_charge_e": -1.71, "bader_charges_e": {"Mo1": 2.56, "F2": -0.72, "F3": -0.72, "F4": -0.72, "F5": -0.56, "F6": -0.57, "F7": -0.58, "I8": -0.26, "Si9": 0.44, "I10": -0.31, "I11": -0.28}, "work_function_eV": {"clean": 4.45, "with_it": 5.39}, "d_band_centre_of_the_bonded_atoms_when_clean_eV": -0.11, "moment_of_the_cell_μB": 1.53, "largest_move_of_a_slab_atom_Å": 0.22, "wavenumbers_cm-1": "19i 31 34 36 42 46 48 58 72 74 81 85 92 94 104 129 157 159 174 191 198 221 246 261 277 282 304 338 345 355 618 631 644"}}, "notes": ["MoF6* is taken as it lands from the gas, with no full bond from its Mo to the slab. A form with one may be much lower, and may be the one in which it lands on another face.", "Whatever has over nine atoms other than H is in a wider cell than the rest. Each energy is taken against its own cell's clean slab."], "run_times": ["a search for a fragment's poses with the learned potential PET-MAD (115 atoms): 915 s on 16 vCPUs (AMD EPYC).", "a search for a step's saddles with the learned potential PET-MAD (119 atoms): 6,202 s on 16 vCPUs (Intel Xeon).", "rev-vdW-DF2 search for a saddle and its ends in our DFT code, with the learned potential PET-MAD choosing the steps, 2 runs (119 atoms): 377 to 10,461 s each on 16 vCPUs (AMD EPYC, Intel Xeon).", "rev-vdW-DF2 relaxation of a slab in our DFT code (108 atoms): 53 s on 16 vCPUs (Intel Xeon).", "rev-vdW-DF2 single point on a slab in our DFT code, with a search for lower electronic states, 2 runs (108 atoms): 39 to 999 s each on 16 vCPUs (AMD EPYC, Intel Xeon).", "r²SCAN+rVV10 single point on a slab in our DFT code, with a search for lower electronic states (108 atoms): 594 s on 16 vCPUs (Intel Xeon).", "optB88-vdW single point on a slab in our DFT code, with a search for lower electronic states (108 atoms): 76 s on 16 vCPUs (AMD EPYC).", "RPBE single point on a slab in our DFT code, with a search for lower electronic states (108 atoms): 95 s on 16 vCPUs (Intel Xeon).", "searches for saddles and their ends with a learned potential, and not DFT (119 atoms): 35 s on one shared H100.", "rev-vdW-DF2 single point on a slab in our DFT code, with a search for lower electronic states (119 atoms): 211 s on 32 vCPUs (AMD EPYC).", "r²SCAN+rVV10 single point on a slab in our DFT code, with a search for lower electronic states (119 atoms): 627 s on 32 vCPUs (AMD EPYC).", "optB88-vdW single point on a slab in our DFT code, with a search for lower electronic states (119 atoms): 534 s on 32 vCPUs (AMD EPYC).", "RPBE single point on a slab in our DFT code, with a search for lower electronic states (119 atoms): 377 s on 32 vCPUs (AMD EPYC).", "rev-vdW-DF2 force constants of an adsorbate by finite differences in our DFT code, 2 runs (119 atoms): 1,879 to 4,695 s each on 16 vCPUs (AMD EPYC, Intel Xeon)."]}